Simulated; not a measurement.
{"material": "amorphous Hf₇₅Si₂₅ oxynitride with 16% N", "nominal_atomic_percent": {"Hf": 26.3, "N": 10.39, "O": 54.55, "Si": 8.77}, "how_its_cells_were_made": "The learned potential PET-MAD-S 1.6 cooled 6 melts of about 98 atoms (starting temperature 4400 to 4500 K) at 96 to 99 K/ps, with its pressure corrected to DFT's, to 45% of their starting temperature, and then to 300 K in a few ps. VASP, in r²SCAN+rVV10 without spin, then relaxed each glass's atoms and volume at 0 K. Springs kept the hot anions from pairing. So fast a quench leaves more disorder than a real glass has, and the composition may really crystallise or unmix.", "cell": "Number 5 of 6. One cell's values scatter about the glass's.", "atoms_in_the_cell": {"Hf": 25, "N": 10, "O": 53, "Si": 9}, "structure": {"method": "A learned potential's quench, last relaxed in r²SCAN+rVV10 by our DFT code.", "cubic_cell_side_angstrom": 10.716, "positions_angstrom": {"Hf": [[7.97, 4.41, 1.15], [7.44, 8.9, 1.55], [1.2, 1.02, 8.18], [5.43, 6.35, 6.73], [9.85, 1.78, 10.66], [1.92, 4.54, 7.06], [9.86, 9.07, 9.02], [4.67, 3.0, 4.56], [4.76, 0.11, 2.1], [6.68, 0.59, 4.55], [7.6, 7.13, 9.38], [0.57, 4.83, 3.59], [2.02, 8.65, 7.05], [4.3, 0.96, 7.61], [4.95, 4.55, 9.45], [10.03, 7.04, 1.37], [1.78, 9.87, 0.02], [1.88, 6.71, 9.56], [1.03, 8.49, 3.55], [7.69, 4.23, 5.58], [9.85, 10.41, 5.67], [6.01, 5.9, 3.56], [1.24, 1.13, 2.6], [4.37, 7.38, 0.93], [8.69, 7.55, 4.43]], "N": [[1.96, 4.72, 2.01], [8.81, 1.27, 4.21], [10.13, 4.89, 1.58], [6.5, 8.24, 7.57], [8.29, 8.91, 10.36], [0.07, 0.07, 9.96], [2.72, 0.85, 9.7], [7.27, 10.71, 2.48], [7.47, 6.25, 5.49], [10.64, 6.74, 3.54]], "O": [[1.39, 8.77, 8.94], [10.38, 8.56, 5.23], [9.11, 7.39, 8.22], [5.4, 1.56, 3.35], [6.6, 2.5, 5.24], [4.01, 1.8, 5.85], [5.56, 7.8, 9.92], [6.15, 0.1, 6.54], [0.75, 2.6, 0.77], [0.09, 7.27, 10.3], [4.82, 9.81, 4.06], [1.91, 4.6, 5.11], [8.37, 2.32, 1.44], [0.73, 10.54, 4.02], [9.6, 3.96, 4.89], [10.06, 0.63, 1.82], [10.71, 4.48, 7.65], [7.86, 9.45, 5.29], [1.25, 4.84, 10.06], [3.94, 5.05, 7.56], [4.68, 2.52, 8.98], [2.97, 2.35, 2.9], [3.94, 7.96, 7.72], [8.25, 3.66, 7.39], [5.03, 10.22, 8.82], [2.57, 8.57, 5.04], [3.73, 5.88, 10.29], [10.6, 1.61, 6.06], [7.04, 7.61, 3.22], [2.84, 8.18, 10.68], [5.39, 9.08, 1.4], [8.18, 6.42, 0.58], [0.83, 8.77, 1.62], [6.33, 5.66, 8.41], [5.04, 1.12, 0.48], [4.48, 4.37, 2.96], [7.44, 4.55, 3.15], [9.12, 3.74, 9.97], [2.72, 10.69, 1.75], [3.65, 3.27, 0.46], [0.36, 10.02, 7.2], [5.5, 4.71, 5.38], [1.69, 6.62, 7.54], [9.16, 8.52, 2.56], [5.68, 6.17, 1.64], [10.18, 2.11, 8.61], [2.76, 10.53, 7.18], [6.42, 4.18, 10.68], [3.32, 7.89, 2.79], [0.42, 2.63, 3.63], [2.19, 2.65, 7.64], [4.81, 7.22, 4.9], [8.61, 10.16, 7.52]], "Si": [[3.92, 1.85, 10.33], [9.55, 3.63, 8.36], [8.6, 1.04, 2.49], [3.3, 3.72, 2.03], [0.81, 4.3, 0.79], [3.99, 8.42, 4.19], [7.22, 9.59, 6.88], [5.17, 8.66, 8.58], [10.01, 2.38, 4.78]]}}, "density": {"method": "The volume that VASP's r²SCAN+rVV10 gave after the learned potential's quench.", "known_error": "It was 4% from the measured density (root mean square) in 45 oxide glasses and dense films.", "g_per_cm3": 7.7}, "thermal_conductivity": {"method": "Calculated by the harmonic theory of Allen and Feldman, in r²SCAN+rVV10 without spin, by our plane-wave PAW DFT code. That relaxed the cell's atoms again at its volume, to 0.003 eV/Å, and found its force constants by perturbation theory, at 500 eV and Γ. They were interpolated to 4×4×4 wavevectors, with the long-ranged forces of the Born charges. A mode's diffusivity sums its couplings to the others by the heat flux, and we gave that sum's delta function a Gaussian's standard deviation of 1.3 meV, which is four spacings of the lower half of the modes. The modes have Bose–Einstein statistics, and the structure is frozen at every temperature. Anharmonicity, the long free paths of sound waves, any electrons' heat and a film's interfaces are left out.", "known_error": "It usually reads low, and it failed its check on films. For about 55 bulk oxide glasses at room temperature, it gave a median 0.8 of the measured value, and 0.65 to 1.1 for eight in ten. About a quarter of those were measured as diffusivities, which we multiplied by our own heat capacities. For 19 oxide and nitride films the median was 0.8 too, but that range was 0.5 to 1.6, and it predicted the changes between one laboratory's films no better than assuming none. In–Zn and In–Ga–Zn oxides read 0.45 to 0.75, and no oxide of Hf or Zr could be checked. Other temperatures are nearly unchecked, and the cold values can be much lower still, as Si₃N₄'s was at 100 K.", "at_300_k_w_per_m_k": 0.679, "along_x_y_and_z_at_300_k_w_per_m_k": [0.661, 0.675, 0.699], "by_temperature_w_per_m_k": {"100 K": 0.341, "150 K": 0.461, "200 K": 0.554, "250 K": 0.625, "300 K": 0.679, "400 K": 0.75, "500 K": 0.792, "600 K": 0.818}}, "dielectric_response": {"method": "Perturbation theory in r²SCAN+rVV10 by our DFT code, on a shifted 2×2×2 mesh, with the ions' part from the harmonic modes at Γ. One soft mode can dominate that part in a cell.", "known_error": "These weren't themselves checked against measurements. In 356 oxide cells both constants were a median 2% above those of a method in VASP, whose static constant erred by about 25% against measured oxides. That one was 1.6 to 1.8 times too high for five of nine films with much La or Zr, and only 0.4 to 0.6 of the four highest measured constants, those of Nb₂O₅, SrTa₂O₆, LaLuO₃ and a bismuth borate.", "electronic_dielectric_constant": 4.18, "static_dielectric_constant": 16.8, "mean_born_charges_e": {"Hf": 4.85, "N": -2.75, "O": -2.34, "Si": 3.39}}, "run_times": ["r²SCAN+rVV10 relaxation, perturbation theory with a field and Allen–Feldman sums in our DFT code (97 atoms): 682 s on 16 vCPUs (AMD EPYC)."]}